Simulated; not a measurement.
{"formula": "Y6AuSe2S3", "space_group": "C2/m", "property": "optical response and colour of a metal", "method": {"name": "r²SCAN", "program": "dft", "known_error": "In our tests on 21 metals, its reflectance near 633 nm missed the measured one by 4 percentage points in the median, but by 19 to 28 in copper, TiN and AuAl₂, and in an earlier test by 38 in VN."}, "notes": ["The spectrum is that of independent particles, without local fields or spin–orbit coupling. The free electrons' damping isn't calculated, but taken as 0.1 eV. The transitions between bands are smeared by 0.1 eV, and their lifetimes, which would smooth peaks and dips, are left out.", "A reflectance is a flat surface's at normal incidence, and the colour is that of its mirror reflection in daylight. They and ε are means over polarisations. The film is free-standing and has that mean ε, and the sunlight is AM1.5G. The sphere is far smaller than the wavelength, and a value for a range is a mean over photon energy.", "The lowest plasmon is taken as the first energy at which ε₁ rises through zero with an ε₂ under 2, or under 5 if that zero is sharp. The strongest peak of energy loss can lie far higher. Over 8 eV ε₁ often grazes zero, so the plasmon can be many eV wide, and another zero could have counted. Its energy hasn't been tested against measurement."], "values": {"unscreened_plasma_energy_of_free_electrons_eV": 2.44, "least_unscreened_plasma_energy_over_polarisations_eV": 2.1, "polarisation_of_plasmon_and_onset": "in the direction in which the crystal conducts best", "lowest_plasmon_eV": 16.57, "interband_onset_eV": null, "reflectance_percent": {"450 nm": 38, "550 nm": 51, "633 nm": 58, "650 nm": 58}, "permittivity_at_633_nm": {"ε1": -6.0, "ε2": 11}, "interband_ε2": {"0.5 eV": 37, "0.75 eV": 36, "1 eV": 34, "1.25 eV": 28, "1.5 eV": 19, "2 eV": 10, "3 eV": 3.2, "5 eV": 4.3}, "plasmonic_quality_−ε1/ε2_at_633_nm": 0.55, "colour_CIELAB": {"L*": 77, "a*": -1, "b*": 15, "C*": 15}, "sunlight_absorbed_by_an_opaque_piece_percent": 46, "daylight_through_a_10_nm_film_percent": 46, "width_of_hyperbolic_range_eV": 0.0, "absorption_of_a_small_sphere_in_water_um2_per_um3": {"400 to 700 nm": 38, "700 to 1350 nm": 6.6}, "mean_interband_ε2_from_800_to_2500_nm": 31}, "structure": {"cell": {"a": 6.964, "b": 12.066, "c": 6.939, "beta": 109.5}, "sites": [["Y", "4i", 0.2421, 0, 0.7382], ["Y", "8j", 0.2497, 0.335, 0.7418], ["Au", "2a", 0, 0, 0], ["Se", "4g", 0, 0.3347, 0], ["S", "2d", 0, 0.5, 0.5], ["S", "4h", 0, 0.1712, 0.5]], "relaxed_in": "r²SCAN", "starting_structure": "a calculated one from the Alexandria database"}, "ground_state": {"method": "r²SCAN", "program": "dft", "energy_above_hull_meV_per_atom": 8, "magnetic_order": "none"}, "notes_on_the_results": {"notes": ["The free electrons' plasma energy is 2.44 eV (2.7 at 43° from c, 2.5 at 24° from a and 2.1 along b). The plasmon is given for light polarised in the direction in which the crystal conducts best. That polarisation's ε₁ first rises through zero at 0.42 eV, but with an ε₂ of 35 that is too damped to count as a plasmon. The lowest zero that is sharp, or has little loss, is the plasmon at 16.57 eV.", "Up to 8 eV, the mean ε₂ of the transitions between bands has a local peak of 40 at 0.6 eV. For light polarised in the direction in which the crystal conducts best, the ε₂ of the transitions between bands is already over 1 at 0.3 eV, the lowest energy that is looked at, so no onset is given. A clear window, in which it stays under 1 just above the plasmon, is looked for only where the plasmon lies under 5 eV.", "At 633 nm, depending on the polarisation, the reflectance runs from 54 to 63%, a contrast of 8 points by the unrounded values.", "Between 0.5 and 5 eV, a small sphere of it in water absorbs with its most prominent peak at 2.74 eV, where its cross-section for each volume is 56 μm² per μm³ and ε is −1.9 + 4.2i for the polarisation that absorbs most. The sphere's plasmon needs ε₁ near −3.5 and a small ε₂.", "From 7.74 eV to 7.95 eV, ε₁ is negative for one polarisation and positive for another, and that is the widest of several such stretches. But to count as hyperbolic it has to be larger in size than ε₂ in both, and no such range is 0.05 eV wide. Within that stretch it comes nearest at 7.85 eV, where ε is −0.25 + 6.7i nearly perpendicular to the ab plane and 0.23 + 6.7i along b."]}, "run_times": {"this_property": ["r²SCAN single point with independent-particle optics (12 atoms, 240 k-points, 120-point k-mesh for the optics, 177 bands, k·p interpolation between the k-points): 58 s on 16 vCPUs (AMD EPYC)."]}}